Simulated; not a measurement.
{"formula": "K2Hg3Ge2S8", "space_group": "C2", "property": "surface energy and band edges", "of": {"face": "(1 0 -1)", "termination": "2 S, with 2 S at 0.30 Å and Ge at 1.26 Å beneath it as cut"}, "method": {"name": "r²SCAN+rVV10 on a slab, with HSE06 for the band edges that are marked so", "program": "dft", "known_error": "In our tests on ten faces, ionisation energies were on average 0.4 eV off in HSE06 and 0.8 in r²SCAN, and up to 1.1 and 1.7 too low (MgO), and seven faces' affinities 0.3 and 0.4 eV off on average, and up to 0.9 and 1.2; the surface energy is untested."}, "notes": ["The slab is bare and stoichiometric. A learned potential (PET-OMat) chose its cut and starting positions, from which r²SCAN+rVV10 relaxed it, with its middle held. A reconstruction may have been missed.", "The values leave out spin–orbit coupling.", "The remaining notes are on the crystal's structure and ground state.", "The gap in r²SCAN+rVV10 is typically 20 to 30% too narrow, by our tests."], "caution": "Some of these results are doubtful; see the notes after them.", "structure": {"cell": {"a": 9.722, "b": 8.187, "c": 9.668, "beta": 93.86}, "sites": [["K", "4c", 0.2244, 0, 0.737], ["Hg", "2a", 0, 0.324, 0], ["Hg", "2a", 0, 0.8099, 0], ["Hg", "2b", 0, 0.6384, 0.5], ["Ge", "4c", 0.235, 0.4973, 0.7664], ["S", "4c", 0.0411, 0.3506, 0.7548], ["S", "4c", 0.0761, 0.8428, 0.2424], ["S", "4c", 0.2374, 0.6429, 0.5698], ["S", "4c", 0.2503, 0.1453, 0.0466]], "relaxed_in": "r²SCAN+rVV10", "starting_structure": "a measured one from the Crystallography Open Database", "slab": {"atoms": 75, "thickness_A": 17.7, "surface_cell": {"a": 8.19, "b": 13.24, "gamma": 90.0}}}, "values": {"surface_energy_J_per_m2": 0.34, "ionisation_energy_eV": 5.75, "electron_affinity_eV": 4.03, "ionisation_energy_hse06_eV": 6.09, "electron_affinity_hse06_eV": 3.76, "gap_at_face_eV": 1.72, "tensile_surface_stress_averaged_over_directions_N_per_m": 0.6, "outer_atoms_move_out_from_slab_middle_A": {"S": {"least": -0.07, "greatest": 0.03}}}, "ground_state": {"method": "r²SCAN+rVV10", "program": "dft", "energy_above_hull_meV_per_atom": 0, "magnetic_order": "none"}, "notes_on_the_results": {"notes": ["Relaxing moves Hg atoms by up to 1.1 Å, so the values are of a face that has rearranged, and may no longer end as it was cut.", "The cut breaks 7.4 K–S (3.21 to 3.31 Å) and 3.7 Hg–S (2.44 to 2.84 Å) bonds per nm², besides 1.8 Hg–S (3.13 Å) contacts, for the two new faces together."]}, "run_times": {"this_property": ["The learned potential PET-OMat, first guess at the structure, which DFT may not use (15 atoms): 13 s on 4 vCPUs (AMD EPYC).", "The learned potential PET-OMat, screening and relaxations of candidate slabs, 3 runs (at most 128 atoms): from 93 s (1 face) to 6.5 min (14 faces) on 16 vCPUs (Intel Xeon), summing to 10 min.", "r²SCAN+rVV10 relaxation in a fixed cell, 6 runs (4 k-points, cell with vacuum): from 43 s (45 atoms, 11 steps) to 2.4 min (90 atoms, 10 steps) on 16 vCPUs, summing to 8.8 min.", "r²SCAN+rVV10 single point, 19 runs: from 13 s (45 atoms, 2 k-points, cell with vacuum) to 5.9 min (90 atoms, 42 k-points, cell with vacuum) on 16 vCPUs (AMD EPYC), summing to 26 min.", "r²SCAN+rVV10 single point, 2 runs (15 atoms): 23 s (42 k-points) and 24 s (40 k-points) on 4 vCPUs (AMD EPYC).", "r²SCAN+rVV10 single point with band energies, 3 runs (cell with vacuum): from 2.0 min (75 atoms, 6 k-points, bands at 14 k-points) to 2.9 min (90 atoms, 4 k-points, bands at 14 k-points) on 16 vCPUs (AMD EPYC), summing to 7.0 min.", "r²SCAN+rVV10 single point with band energies (15 atoms, 30 k-points, bands at 1 k-point): 15 s on 4 vCPUs (AMD EPYC).", "HSE06 single point with band energies (15 atoms, 30 k-points, bands at 1 k-point): 24 s on 16 vCPUs (AMD EPYC).", "HSE06 single point, 2 runs (2 k-points, cell with vacuum): 58 s (45 atoms) and 2.0 min (60 atoms) on 16 vCPUs (AMD EPYC).", "Together these used 15 vCPU-hours.", "These runs were for 4 cuts of its faces together."]}}